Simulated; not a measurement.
{"formula": "HgCd3Te4", "space_group": "P-43m", "property": "point defect", "of": {"defect": "In on Cd's site"}, "method": {"name": "DD-RSH-CAM supercell at one k-point, with the atoms held where r²SCAN+rVV10 left them after a search in PBEsol, and corrected for its size", "program": "VASP 6.6.1, with our DFT code for the band gap and the permittivities, and pydefect 0.10.1 for the correction", "known_error": "Seventeen donors' levels were 0.19 eV from measured ones on average, but the six deeper than 0.1 eV were 0.4 off and the worst 1.7."}, "notes": ["Charges from +1 to −1 were calculated, in a supercell of 48 atoms whose images lie 11.3 Å apart. There, at one mean-value k-point, away from Γ, VASP relaxed nine defect structures with PBEsol, and then, with r²SCAN+rVV10, the best at each charge that the defect held. A relaxation stops, often at its first step in the second functional, once it is predicted to gain under 4 meV more in the first or 8 meV in the second, and that gain is counted. One that runs out of steps may have up to 50 meV left. The size correction (after Kumagai and Oba) uses a static permittivity of 13.2.", "A DX centre isn't ruled out, since the search has missed that deep state of charge −1 in other such donors. Only the nearest neighbours are listed, so longer bonds may be left out.", "A shallow level's depth isn't the hybrid's own, since the model takes its mass and permittivity from the study in r²SCAN.", "The remaining notes are on the crystal's structure and ground state.", "The ground state's two gaps alone don't show whether spin–orbit coupling has inverted the bands.", "Without spin–orbit coupling, a narrow gap in r²SCAN+rVV10 of a compound of Sb, Te, Hg or Tl can be too wide as well as too narrow.", "With spin–orbit coupling a gap in r²SCAN+rVV10 is usually too narrow, unless the bands are inverted, so it needn't be nearer the real one than the gap without."], "caution": "Some of these results are doubtful; see the notes after them.", "values": {"host_band_gap_eV": 1.44, "stable_charges": [1, 0], "transition_levels": [{"charges": "+1/0", "above_valence_band_eV": 1.44, "below_conduction_band_eV": 0.0, "kind": "shallow donor"}]}, "structure": {"cell": {"a": 6.519}, "sites": [["Hg", "1a", 0, 0, 0], ["Cd", "3c", 0, 0.5, 0.5], ["Te", "4e", 0.2506, 0.2506, 0.2506]], "relaxed_in": "r²SCAN+rVV10", "starting_structure": "an ordered model of a disordered alloy, made by putting other elements into a structure from the Materials Project or the Crystallography Open Database and relaxing it with the learned potential PET-OMat"}, "ground_state": {"method": "r²SCAN+rVV10", "program": "our DFT code", "energy_above_hull_meV_per_atom": 4, "magnetic_order": "none"}, "notes_on_the_results": {"notes": ["VASP then ran DD-RSH-CAM on two of the defect's structures and on the perfect cell, with the atoms held. Those are the states that were stable in r²SCAN or might become so, and the hybrid hasn't tested any other charge. The valence-band top is the perfect cell's highest level, moved by r²SCAN's step from its k-point to the true top, and the gap of 1.4 eV is DD-RSH-CAM's by our DFT code. These values leave out spin–orbit coupling, which narrows the ground state's gap by 0.26 eV. DD-RSH-CAM's share of exact exchange falls from 100% at short range to 11% at long range, which is the inverse of the crystal's electronic permittivity, and is half way between at 0.4 Å.", "As the Fermi level rises through the gap, the defect's charge goes from +1 to 0. (+1/0) is shallow: no deeper state of its electron was found, and a hydrogen-like model with a calculated band mass of 0.085 free-electron masses binds it by under 0.01 eV. No negative state was found to be stable in the gap.", "Counting from the valence-band top, the study from r²SCAN+rVV10's energies, in HSE06's gap of 1.1 eV, has (+1/0) shallow, under 0.01 eV from the conduction-band bottom by a hydrogen-like model.", "At a charge of +1, it has 4 Te at 2.83 Å, where Cd had 4 Te at 2.82 Å.", "Another form of this crystal is 1 meV per atom lower, so this one may be unstable to a distortion that this supercell can't hold."]}, "run_times": {"this_property": ["Our DFT code, r²SCAN DFPT permittivity and Born charges with their ground state (8 atoms, 128 k-points, 128-point k-mesh for the density and further k-points of its own for the field's response): 41 s on 16 vCPUs (AMD EPYC).", "Our DFT code, RPA@r²SCAN dielectric matrix at one q-point with its ground state (8 atoms, 4 k-points, 1,156 empty bands, 150 eV screening cutoff): 23 s on 16 vCPUs (AMD EPYC).", "Our DFT code, DD-RSH-CAM single point (8 atoms, 54 k-points): 31 s on 16 vCPUs (AMD EPYC).", "Our DFT code, r²SCAN single point, 2 runs (8 atoms): 6 s (32 k-points) and 10 s (128 k-points) on 4 vCPUs (AMD EPYC).", "Our DFT code, r²SCAN single point with band energies, 3 runs (8 atoms, 5×5×5 k-mesh): from 9 s (bands at 2 k-points) to 16 s (bands at 36 k-points) on 4 vCPUs (AMD EPYC), summing to 35 s.", "Our DFT code, HSE06 single point (8 atoms, 54 k-points): 28 s on 16 vCPUs (AMD EPYC).", "Our DFT code, r²SCAN DFPT Γ-point phonons, permittivity and Born charges with their ground state (8 atoms, 128 k-points, 128-point k-mesh for the density and further k-points of its own for the field's response): 70 s on 16 vCPUs (AMD EPYC).", "pydefect, finite-size charge corrections, 15 runs: 2 to 4 s each on 4 vCPUs (AMD EPYC), summing to 46 s.", "Its runs, timed or not, include those on the perfect crystal, and the semilocal search for the defect's structures."]}}